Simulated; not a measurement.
{"formula": "MgZnO2", "space_group": "I-42d", "property": "relaxed structure and formation energy", "method": {"name": "r²SCAN", "program": "dft", "known_error": "On oxides and halides in our tests, it missed measured formation enthalpies by 0.07 eV per atom and volumes by 1% on average. Its competing phases and elements may have used any of our builds. Put on one zero, their energies agreed within 0.13 meV per atom in nine of ten, but about one magnetic run in fifty ended in another state."}, "notes": ["A learned potential took the relaxation's first steps, and DFT finished it. No distortion of lower symmetry was looked for, except any that an order of spins or orbitals brings, so the crystal may be unstable against one.", "The hull is built from a list of measured and predicted phases of these elements, in the same method. Most of those were relaxed by a learned potential and then loosely by DFT, which in a few left the potential's cell as it was.", "The formation energy is relative to hcp Mg, hcp Zn and O₂ molecules.", "The gap in r²SCAN is typically 20 to 30% too narrow, by our tests."], "structure": {"cell": {"a": 4.541, "c": 9.161}, "sites": [["Mg", "4a", 0, 0, 0], ["Zn", "4b", 0, 0, 0.5], ["O", "8d", 0.2472, 0.25, 0.125]], "relaxed_in": "r²SCAN", "before_relaxation": {"source": "a calculated one from the Alexandria database", "space_group": "I-42d", "cell": {"a": 4.608, "c": 9.286}, "sites": [["Mg", "4a", 0, 0, 0], ["Zn", "4b", 0, 0, 0.5], ["O", "8d", 0.2458, 0.25, 0.125]]}}, "values": {"formation_energy_eV_per_atom": -2.236, "energy_above_hull_meV_per_atom": 69, "cohesive_energy_eV_per_atom": 4.45, "band_gap_eV": 2.57, "gap_is_direct": true, "least_direct_gap_eV": 2.57, "density_g_per_cm3": 4.28, "volume_Å3_per_atom": 11.81, "magnetic_order": "none", "dimensions_of_bonding": 3, "is_polar": false, "nearest_neighbours_Å": {"Mg–O": 1.96, "Zn–O": 1.98}, "neighbours": {"Mg": "4 O at 1.96 Å [MgO₄ tetrahedron]", "Zn": "4 O at 1.98 Å [ZnO₄ tetrahedron]", "O": "2 Mg at 1.96 Å and 2 Zn at 1.98 Å"}, "shortest_distances_of_other_pairs_Å": {"Mg–Zn": 3.21, "Mg–Mg": 3.22, "Zn–Zn": 3.22}, "lowest_mixture_of_other_formulas": [{"formula": "MgO", "space_group": "Fm-3m", "share_of_atoms": 0.5, "formation_energy_eV_per_atom": -2.973, "structure_is_from": "the Materials Project"}, {"formula": "ZnO", "space_group": "P6_3mc", "share_of_atoms": 0.5, "formation_energy_eV_per_atom": -1.636, "structure_is_from": "the Materials Project"}], "energy_above_that_mixture_meV_per_atom": 69}, "measured": ["Measured on Mg0.5Zn0.5O (alloy): band gap 4.5 eV (film).", "Measured on MgZnO2 (alloy, P63mc): band gap 4.5 eV (film).", "Measured on Mg0.5Zn0.5O (alloy): band gap 4.5 eV (film, metastable solid solution)."], "notes_on_the_results": {"notes": ["Through its 4 O, Mg shares corners with 4 Mg (Mg–O–Mg 110°) and 8 Zn. Through its 4 O, Zn shares corners with 8 Mg and 4 Zn (Zn–O–Zn 109°).", "Another structure of this formula, one from the Materials Project in space group R-3m, lies 19 meV per atom below the crystal. That structure has a formation energy of −2.254 eV per atom and 9.5 Å³ per atom, and is listed with 4 atoms in its primitive cell. On its own mesh of k-points, that structure's gap is 3.4 eV in r²SCAN.", "No moments survive from a start with parallel spins.", "The band gap is direct, at Γ."]}, "run_times": {"relaxation_and_ground_state": ["The learned potential PET-MAD, first guess at the structure, which DFT may not use (8 atoms): 11 s on 4 vCPUs (Intel Xeon).", "r²SCAN single point, 2 runs (8 atoms): 6 s (5×5×5 k-mesh, spin-polarised) and 7 s (400 k-points) on 4 vCPUs (AMD EPYC).", "r²SCAN relaxation (8 atoms, 5×5×5 k-mesh, 5 steps): 6 s on 4 vCPUs (AMD EPYC).", "r²SCAN single point with band energies, 2 runs (8 atoms, 5×5×5 k-mesh): 5 s (bands at 3 k-points) and 7 s (bands at 70 k-points) on 4 vCPUs (AMD EPYC).", "Together these used 2.8 vCPU-minutes."]}}